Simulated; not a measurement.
{"formula": "Ti3FeAl3Si2", "space_group": "P-62m", "property": "orbital make-up of the electronic states", "method": {"name": "r²SCAN, with Löwdin's projections of the states", "program": "our DFT code", "known_error": "In our tests on 61 crystals, our DFT code and VASP agreed within 0.05 eV on a centre and 1 point on a share nine times in ten, but another choice of orbitals often changes a share by 10 to 60% of itself, and typically moves a centre by 0.1 eV, or by 0.3 for an early metal's d and 0.7 for a metal's p."}, "notes": ["Our DFT code projects the states on free atoms' orbitals, made orthogonal by Löwdin's method, and our own script averages over energy, so counts and shares are approximate.", "A shell's centre is the mean energy of the middle 80% of its filled states, over all its element's atoms, and its marks are the means around their 10% and 90% points. Its count includes its share of the bonds, so a formally empty shell has one too.", "Energies are from the Fermi level, and states are counted down to −12 eV, or −17 for Ti 3d, Al 3p and Si 3p. A shell may have gaps between its marks, so its centre is a mean and needn't be a level. Weight in a distant band can pull a mark far out, and the centre too.", "Densities of states are of both spins, and are converged to about 5%, except beside narrow peaks and in dips. Those at the Fermi level are averaged over about 0.1 eV, so beside a steep edge they take in its tail.", "The rest of the states lies in shells that aren't named, such as most elements' outer s, or in no orbital, as between the atoms. Most metals' empty p shells aren't projected on, so their neighbours' counts and shares take in part of that weight.", "The remaining notes are on the crystal's structure and ground state.", "r²SCAN puts the magnetic metals Cr, Fe and Co too low in energy beside many of their compounds, so one that has been made can seem unstable, most of all where that element is among its competing phases.", "r²SCAN can give a metal moments that are too large, or that the real one lacks, and can choose the wrong order."], "structure": {"cell": {"a": 6.407, "c": 3.725}, "sites": [["Ti", "3f", 0.3956, 0, 0], ["Fe", "1a", 0, 0, 0], ["Al", "3g", 0.7562, 0, 0.5], ["Si", "2d", "1/3", "2/3", 0.5]], "relaxed_in": "r²SCAN", "starting_structure": "a calculated one from the Alexandria database"}, "values": {"filled_shells": {"Ti 3d": {"electrons_per_atom": 3.0, "centre_eV": -2.05, "lower_mark_eV": -5.2, "upper_mark_eV": -0.3}, "Fe 3d": {"electrons_per_atom": 7.1, "centre_eV": -2.03, "lower_mark_eV": -3.6, "upper_mark_eV": -0.9}, "Al 3p": {"electrons_per_atom": 2.3, "centre_eV": -4.23, "lower_mark_eV": -9.0, "upper_mark_eV": -1.3}, "Si 3p": {"electrons_per_atom": 3.2, "centre_eV": -3.85, "lower_mark_eV": -6.9, "upper_mark_eV": -1.7}}, "states_at_the_fermi_level_per_eV_per_atom": 0.58, "mean_states_per_eV_per_atom_in_ranges_from_the_fermi_level": {"−1.5 to 0 eV": 0.58, "−0.3 to 0 eV": 0.54, "0 to 0.3 eV": 0.85, "0 to 1.5 eV": 0.76}, "shares_at_the_fermi_level_percent": {"Ti 3d": 73, "Fe 3d": 10, "Al 3p": 7, "Si 3p": 2, "the rest": 8}, "states_at_the_fermi_level_per_eV_per_atom_of_its_element": {"Ti 3d": 1.28, "Fe 3d": 0.52, "Al 3p": 0.13, "Si 3p": 0.061}}, "ground_state": {"method": "r²SCAN", "program": "our DFT code", "energy_above_hull_meV_per_atom": 105, "magnetic_order": "antiferromagnetic"}, "notes_on_the_results": {"notes": ["Within 1.5 eV of the Fermi level the density of states, per eV and atom and averaged over about 0.1 eV, is highest (1.08) at −1.35 eV. Within 1.5 eV of the Fermi level it is lowest (0.28) at −0.50 eV.", "The remaining notes are on the crystal's structure and ground state.", "Against the structure on which the magnetic orders were first compared, the lowest one's relaxation shifts atoms by up to 0.05 Å."]}, "run_times": {"this_property": ["Our DFT code, r²SCAN single point with density of states (18 atoms, 245 k-points, 1,296-point k-mesh for the density of states, spin-polarised): 41 s on 16 vCPUs (AMD EPYC)."]}}